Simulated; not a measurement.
{"formula": "Bi4HgS7", "space_group": "Cm", "property": "relaxed structure and formation energy", "method": {"name": "r²SCAN+rVV10", "program": "dft"}, "notes": ["A learned potential took the relaxation's first steps, and DFT finished it. No distortion of lower symmetry was looked for, except any that an order of spins or orbitals brings, so the crystal may be unstable against one.", "The values with spin–orbit coupling rest on a further run, with no atom moved. All the others leave it out. In our tests on four compounds of Pb, formation energies lay 0.12 eV per atom below measured enthalpies on average without the coupling, and 0.03 below with it.", "The hull is built from a list of measured and predicted phases of these elements, in the same method. Most of those were relaxed by a learned potential and then loosely by DFT, which in a few left the potential's cell as it was.", "Without spin–orbit coupling, which lowers free atoms of Tl, Pb, Bi and Po, the cohesive energy is too high.", "A label such as Bi1 counts that element's sites, in the structure's order.", "Our list of phases has no other structure of this formula, so none was compared.", "Its two gaps alone don't show whether spin–orbit coupling has inverted the bands.", "Without spin–orbit coupling, the gap in r²SCAN+rVV10 of a compound of Pb, Bi or Po can be far wider than the real one, as it is in PbTe and Bi₂Te₃.", "With spin–orbit coupling a gap in r²SCAN+rVV10 is usually too narrow, unless the bands are inverted, so it needn't be nearer the real one than the gap without."], "structure": {"cell": {"a": 13.581, "b": 4.012, "c": 11.691, "beta": 107.56}, "sites": [["Bi", "2a", 0, 0, 0], ["Bi", "2a", 0.1531, 0, 0.4322], ["Bi", "2a", 0.3137, 0, 0.1582], ["Bi", "2a", 0.6711, 0, 0.7432], ["Hg", "2a", 0.9065, 0, 0.5674], ["S", "2a", 0.0319, 0, 0.7636], ["S", "2a", 0.2751, 0, 0.6532], ["S", "2a", 0.3458, 0, 0.9463], ["S", "2a", 0.5506, 0, 0.5171], ["S", "2a", 0.6556, 0, 0.0513], ["S", "2a", 0.7796, 0, 0.3744], ["S", "2a", 0.9612, 0, 0.2143]], "relaxed_in": "r²SCAN+rVV10", "before_relaxation": {"source": "a calculated one from the Alexandria database", "space_group": "Cm", "cell": {"a": 13.803, "b": 4.062, "c": 11.892, "beta": 107.12}, "sites": [["Bi", "2a", 0, 0, 0], ["Bi", "2a", 0.1461, 0, 0.4314], ["Bi", "2a", 0.3109, 0, 0.148], ["Bi", "2a", 0.6597, 0, 0.7367], ["Hg", "2a", 0.8976, 0, 0.5664], ["S", "2a", 0.0235, 0, 0.7602], ["S", "2a", 0.2644, 0, 0.6503], ["S", "2a", 0.35, 0, 0.9429], ["S", "2a", 0.5427, 0, 0.5157], ["S", "2a", 0.6565, 0, 0.0439], ["S", "2a", 0.7709, 0, 0.3753], ["S", "2a", 0.9567, 0, 0.2099]]}}, "values": {"formation_energy_eV_per_atom": -0.401, "energy_above_hull_meV_per_atom": 24, "cohesive_energy_eV_per_atom": 3.11, "band_gap_eV": 1.12, "gap_is_direct": false, "least_direct_gap_eV": 1.14, "density_g_per_cm3": 6.89, "volume_Å3_per_atom": 25.31, "magnetic_order": "none", "formation_energy_with_spin_orbit_eV_per_atom": -0.297, "band_gap_with_spin_orbit_eV": 0.51, "least_direct_gap_with_spin_orbit_eV": 0.53, "dimensions_of_bonding": 3, "is_polar": true, "nearest_neighbours_Å": {"Hg–S": 2.39, "Bi–S": 2.62}, "neighbours": {"Bi1 and Bi2": "6 S at 2.62 to 3.05 Å [BiS₆ octahedron, uneven bonds, angles 82 to 103°]", "Bi3": "7 S (5 at 2.64 to 2.93 and 2 at 3.37 Å)", "Bi4": "5 S (1 at 2.66, 2 at 2.81 and 2 at 2.83 Å)", "Hg": "6 S (2 at 2.39 to 2.41 and 4 at 2.98 to 3.05 Å, the nearest two 179° apart)", "S1": "1 Hg at 2.41 Å and 3 Bi (2 at 2.81 and 1 at 2.92 Å)", "S2 and S4": "3 Bi at 2.62 to 2.83 Å and 2 Hg at 2.98 to 3.05 Å", "S3": "3 Bi (1 at 2.64 and 2 at 2.83 Å)", "S5": "4 Bi (2 at 2.84 and 2 at 2.93 Å)", "S6": "1 Hg at 2.39 Å and 4 Bi (2 at 2.85 and 2 at 3.37 Å)", "S7": "4 Bi (1 at 2.71, 2 at 2.77 and 1 at 3.05 Å)"}, "shortest_distances_of_other_pairs_Å": {"Bi–Hg": 3.88}, "lowest_mixture_of_other_formulas": [{"formula": "Bi2HgS4", "space_group": "C2/m", "share_of_atoms": 0.583, "formation_energy_eV_per_atom": -0.404, "structure_is_from": "the Materials Project"}, {"formula": "Bi2S3", "space_group": "Pnma", "share_of_atoms": 0.417, "formation_energy_eV_per_atom": -0.454, "structure_is_from": "the Materials Project"}], "energy_above_that_mixture_meV_per_atom": 24}, "notes_on_the_results": {"notes": ["Through its 5 to 7 S, each Bi shares faces with 0 to 2 Bi, edges with 4 to 5 Bi and 0 to 3 Hg, and corners with 2 to 6 Bi and 1 to 2 Hg. Through its 6 S, Hg shares edges with 6 Bi and 2 Hg, and corners with 7 Bi.", "The formation energy is relative to rhombohedral Bi, solid Hg and orthorhombic S₈.", "No moments survive from a start with parallel spins.", "The band gap is indirect, from the zone-boundary point k = (1, 0, 0) to the zone-boundary point k = (1, 0, −0.5). At their nearest, the two edges' k-points lie 0.28 Å⁻¹ apart. The least direct gap lies at the zone-boundary point k = (1, 0, −0.5). Here k is in the reciprocal axes of the conventional cell."], "on_the_method": {"known_error": "On compounds with a large volume per atom in our tests, it missed measured formation enthalpies by 0.06 eV per atom and volumes by 1.7% on average. Its competing phases and elements may have used any of our builds. Put on one zero, their energies agreed within 0.13 meV per atom in nine of ten, but about one magnetic run in fifty ended in another state."}}, "run_times": {"relaxation_and_ground_state": ["The learned potential PET-MAD, first guess at the structure, which DFT may not use (12 atoms): 14 s on 4 vCPUs (AMD EPYC).", "r²SCAN+rVV10 single point, 2 runs (12 atoms): 9 s (25 k-points) and 19 s (36 k-points, spin-polarised) on 4 vCPUs (Intel Xeon).", "r²SCAN+rVV10 relaxation, 2 runs (12 atoms): 27 s (36 k-points, 9 steps) and 32 s (120 k-points, 2 steps) on 4 vCPUs (Intel Xeon 6975P-C).", "r²SCAN+rVV10 single point with band energies, 2 runs (12 atoms, 36 k-points): 28 s (bands at 23 k-points) and 39 s (bands at 73 k-points) on 4 vCPUs (Intel Xeon 6975P-C).", "r²SCAN+rVV10+SOC single point with band energies (12 atoms, 25 k-points, bands at 12 k-points): 46 s on 4 vCPUs (Intel Xeon 6975P-C).", "r²SCAN+rVV10+SOC single point with band energies (12 atoms, 25 k-points, with a search for the band edges over many further k-points): 9 s on 16 vCPUs (AMD EPYC).", "Together these used 17 vCPU-minutes."]}}